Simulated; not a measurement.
{"formula": "Y3TiPd12", "space_group": "P4/mmm", "property": "optical response and colour of a metal", "method": {"name": "r²SCAN", "program": "dft", "known_error": "In our tests on 21 metals, its reflectance near 633 nm missed the measured one by 4 percentage points in the median, but by 19 to 28 in copper, TiN and AuAl₂, and in an earlier test by 38 in VN."}, "notes": ["The spectrum is that of independent particles, without local fields or spin–orbit coupling. The free electrons' damping isn't calculated, but taken as 0.1 eV. The transitions between bands are smeared by 0.1 eV, and their lifetimes, which would smooth peaks and dips, are left out.", "A reflectance is a flat surface's at normal incidence, and the colour is that of its mirror reflection in daylight. They and ε are means over polarisations. The film is free-standing and has that mean ε, and the sunlight is AM1.5G. The sphere is far smaller than the wavelength, and a value for a range is a mean over photon energy. The dip is the lowest clear local minimum from 390 to 750 nm, and its place is only rough.", "The lowest plasmon is taken as the first energy at which ε₁ rises through zero with an ε₂ under 2, or under 5 if that zero is sharp. The strongest peak of energy loss can lie far higher. Over 8 eV ε₁ often grazes zero, so the plasmon can be many eV wide, and another zero could have counted. Its energy hasn't been tested against measurement."], "values": {"unscreened_plasma_energy_of_free_electrons_eV": 3.76, "polarisation_of_plasmon_and_onset": "none, as they are those of the mean ε", "lowest_plasmon_eV": 9.45, "interband_onset_eV": null, "reflectance_percent": {"450 nm": 56, "550 nm": 50, "633 nm": 52, "650 nm": 53}, "permittivity_at_633_nm": {"ε1": 6.9, "ε2": 23}, "dip_in_reflectance": {"wavelength_nm": 580, "reflectance_percent": 49}, "interband_ε2": {"0.5 eV": 21, "0.75 eV": 7.3, "1 eV": 12, "1.25 eV": 13, "1.5 eV": 22, "2 eV": 21, "3 eV": 27, "5 eV": 9.1}, "colour_CIELAB": {"L*": 76, "a*": 2, "b*": -5, "C*": 6}, "sunlight_absorbed_by_an_opaque_piece_percent": 48, "daylight_through_a_10_nm_film_percent": 20, "width_of_hyperbolic_range_eV": 0.0, "absorption_of_a_small_sphere_in_water_um2_per_um3": {"400 to 700 nm": 9.0, "700 to 1350 nm": 3.5}, "mean_interband_ε2_from_800_to_2500_nm": 13}, "structure": {"cell": {"a": 4.044, "c": 16.191}, "sites": [["Y", "1a", 0, 0, 0], ["Y", "2g", 0, 0, 0.2556], ["Ti", "1b", 0, 0, 0.5], ["Pd", "1c", 0.5, 0.5, 0], ["Pd", "1d", 0.5, 0.5, 0.5], ["Pd", "2h", 0.5, 0.5, 0.2577], ["Pd", "4i", 0, 0.5, 0.1286], ["Pd", "4i", 0, 0.5, 0.3872]], "relaxed_in": "r²SCAN", "starting_structure": "a calculated one from the Alexandria database"}, "ground_state": {"method": "r²SCAN", "program": "dft", "energy_above_hull_meV_per_atom": 3, "magnetic_order": "none"}, "notes_on_the_results": {"notes": ["The free electrons' plasma energy is 3.76 eV (3.7 across c and 3.8 along c). The mean ε₁ first rises through zero at 0.81 eV, but with an ε₂ of 9.8 that is too damped to count as a plasmon. The lowest zero that is sharp, or has little loss, is the plasmon at 9.45 eV.", "Up to 8 eV, the mean ε₂ of the transitions between bands has local peaks of 29 at 1.7 eV and 27 at 2.9 eV. It is already over 1 at 0.3 eV, the lowest energy that is looked at, so no onset is given. A clear window, in which it stays under 1 just above the plasmon, is looked for only where the plasmon lies under 5 eV.", "At 633 nm, depending on the polarisation, it reflects 53% across c and 51% along c, a contrast of 2 points.", "Between 0.5 and 5 eV, a small sphere of it in water absorbs with its most prominent peak at 0.79 eV, where its cross-section for each volume is 8.3 μm² per μm³ and ε is −2.6 + 9.8i for the polarisation that absorbs most. By 5 eV that cross-section has risen further, to 59. The sphere's plasmon needs ε₁ near −3.5 and a small ε₂.", "From 2.90 eV to 3.00 eV, ε₁ is negative for one polarisation and positive for another. But to count as hyperbolic it has to be larger in size than ε₂ in both, and no such range is 0.05 eV wide. Within that stretch it comes nearest at 2.96 eV, where ε is −1.9 + 26i across c and 2.2 + 30i along c."]}, "run_times": {"this_property": ["r²SCAN single point with independent-particle optics (16 atoms, 256 k-points, 128-point k-mesh for the optics, 291 bands, k·p interpolation between the k-points): 3.4 min on 4 vCPUs (AMD EPYC)."]}}